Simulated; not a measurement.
{"formula": "AlP", "crystal": "AlP", "space_group": "F-43m", "property": "how much a point defect lowers the lattice thermal conductivity", "of": {"defect": "Ta on Al's site", "site": "4a (0, 0, 0)", "charge": 2, "unpaired_electrons": 0, "guest's_distance_from_that_site_in_r²SCAN_Å": 0.01, "masses_amu": {"Ta": 180.9, "Al": 27.0}, "1e20_per_cm3_as_percent_of_the_atoms": 0.2}, "series": ["Defects on Al's site in AlP, at a charge of +2, as scatterers of heat", "Ta on Al's site in AlP, at each charge, as a scatterer of heat", "Ta on Al's site in different crystals, at a charge of +2, as a scatterer of heat"], "method": {"programs": "VASP 6.6.1 for the forces, phono3py 4.13 for three-phonon scattering and the Boltzmann equation, FourPhonon 1.3 for four-phonon scattering, and our own scripts for the sum over the three lowest branches, isotope scattering (by Tamura's formula), relaxations, force constants and T-matrix", "steps": ["The defect's spin and starting structure were taken from a separate search of ours in VASP, among several structures. By that search's energies in r²SCAN, set against HSE06's band edges, this is its stable charge for Fermi levels from 0 to 0.8 eV above the valence-band top, in a gap of 2.28 eV.", "It was relaxed in r²SCAN in supercells of 64 and 216 sites, and from r²SCAN's structure in HSE06 and in PBEsol in 64, each at that method's own lattice constants, in a uniform background charge. Since one k-point can distort a defect in the small supercell, r²SCAN relaxed it there with 4 symmetric ones, and the force that one alone then leaves was taken out of the other two methods' relaxations. Its distances and stretching constants are given for the large supercell in r²SCAN, and for the small one in the other two.", "In each of those, force constants were calculated for the guest and its first neighbours, and for any far-moved or spin-bearing atoms and their neighbours, by moves of ±0.02 Å, with symmetry used for equivalent atoms. In r²SCAN's small supercell that was done for the nearest 17 atoms, out to about the second neighbours, and every method takes the outer ones' part from there. HSE06 and PBEsol take the change from the small supercell to the large one from r²SCAN. Further out, to about 11 Å, the change in the force constants comes from the defect's strain and the pure crystal's third-order constants.", "Each phonon's rate of scattering is the T-matrix's, which holds to all orders for one defect in an endless crystal (after Mingo and others, 2010). It's averaged over the defect's orientations, multiplied by the concentration, and added to the phonon's other rates. A rate that is given for a frequency is a weighted mean over the phonons within about 12% of it, each scaled to it as the fourth power (or within about 20% and as the square, for the pure crystal's). So near a sharp resonance it can be far from the rate at that very frequency. Mass and bonds interfere, so their separate parts don't add up to the whole. A resonance here is a frequency at which one scattering channel's phase shift rises through an odd multiple of π/2, where that channel scatters as strongly as it can. It may be sharp or very broad, and is counted only if the shift goes on by at least 0.1π before it falls back. The shifts are found with the crystal's spectrum smoothed over about 0.2% of its highest frequency, so a resonance that needs a sharper feature of that spectrum, such as a flat band's edge, isn't counted. In 200 tests on coarser grids of frequencies and wavevectors, 96% gave the same result within 3%. In the others the lowest resonance moved by up to 60%, or was found on only one grid.", "The pure crystal was relaxed in each method, at 0 K and with no thermal expansion. HSE06's was relaxed in r²SCAN with the hybrid's change in the forces and stress added, as found in a supercell of 64 atoms.", "Its harmonic force constants come from moving each atom by ±0.02 Å, in r²SCAN in a supercell of 216 atoms. HSE06's and PBEsol's are those, plus the method's own difference from r²SCAN in 64 atoms. Each supercell has one k-point, away from Γ, and a cutoff of 420 eV. The dipoles' long-range part has VASP's Born charges in PBEsol, and the electronic permittivity in r²SCAN from our DFT code. It's multiplied by 1.00 in HSE06 and 0.90 in PBEsol, as fitted to their distant force constants.", "Its third- and fourth-order constants were fitted to the forces in small, randomly shaken supercells, in r²SCAN and in PBEsol. HSE06 has no fit of its own. It takes r²SCAN's, with the third order multiplied by 1.00, the ratio of the two methods' cubic forces in one shaken supercell.", "The conductivity is the lattice's alone, with three-phonon, four-phonon and natural isotope scattering, and is a mean over directions unless one is named. Relaxation times were summed over a mesh of 29,791 wavevectors, except in the three lowest branches, which our own script summed over 6,000 distinct ones that crowd towards Γ. There the three- and four-phonon rates are interpolated, with the three-phonon ones near Γ calculated on meshes two and four times as fine. For longer waves than were calculated, both are taken to fall as the square of the frequency. What the full solution of the Boltzmann equation adds to the relaxation times' result was taken from a mesh of 9,261 wavevectors, and the tunnelling between branches was added."], "known_error": "This method missed our pass mark against measurements at 300 K. For 11 impurities that give few free carriers, r²SCAN's added thermal resistivity is typically off by a factor of 1.6, either way, where the mark was 1.5. The worst three are off by 2.5 to 3, and the conductivity itself typically by 22%. Of 21 pairs of their samples that differ clearly, 15 are in the right order. A twelfth impurity gave no result. It's much worse for dopants that give free carriers. For five in Si, 3C-SiC and GaN, the measured added resistivity is typically four times r²SCAN's, and can be far more, probably because the carriers' own scattering is left out. So these values aren't those of a crystal with that many free carriers. The change in the force constants is cut off beyond the nearest atoms, in every method alike. Against r²SCAN's own forces for a frozen sound wave, on ten dopants, that put the bonds' part of the scattering off by about 10% in the middle of the acoustic band, and by a typical factor of 1.5 (2.7 at worst) at the lowest frequencies tested, either way. Against published calculations of 12 defects, r²SCAN's added resistivity is within 40% for nine. For three shallow dopants it's about two to four times smaller than theirs, which we haven't explained."}, "results": {"r²SCAN": {"mean_conductivity_at_300_K_without_free_carriers_W_per_m_K": {"pure": 107, "1e17 per cm³": 106, "1e18 per cm³": 99.2, "1e19 per cm³": 75.1, "1e20 per cm³": 33.9, "1e21 per cm³": 10.1}, "defects_per_cm3_that_lower_it_by": {"a tenth": 1.5e+18, "half": 3.4e+19}, "with_1e20_defects_per_cm3": {"fall_at_300_K_percent": 68, "added_thermal_resistivity_at_300_K_m_K_per_kW": 20, "conductivity_at_300_K_with_part_of_the_scattering_W_per_m_K": {"the change of mass alone": 41.8, "the change of the bonds alone": 65.2}, "other_conductivities_W_per_m_K": {"at 200 K": {"pure": 195, "with_defects": 44.2}, "at 400 K": {"pure": 73.8, "with_defects": 28.2}, "at 600 K": {"pure": 44.3, "with_defects": 21.2}, "with boundaries that limit free paths to 20 nm, at 300 K": {"pure": 14.5, "with_defects": 9.58}, "with boundaries that limit free paths to 100 nm, at 300 K": {"pure": 37.5, "with_defects": 16.7}, "with boundaries that limit free paths to 1000 nm, at 300 K": {"pure": 76.3, "with_defects": 23.1}}, "below_which_half_of_the_heat_is_carried_by_relaxation_times_at_300_K": {"frequency_THz": {"pure": 3.4}, "free_path_nm": {"pure": 190}}, "mean_scattering_rates_of_phonons_at_300_K_per_ns": {"1 THz": {"by_the_defects": 1.7, "by_their_mass_alone": 1.6, "by_their_bonds_alone": 0.15, "in_the_pure_crystal": 2.7}, "1.5 THz": {"by_the_defects": 17, "by_their_mass_alone": 17, "by_their_bonds_alone": 0.83, "in_the_pure_crystal": 5.5}, "2 THz": {"by_the_defects": 220, "by_their_mass_alone": 240, "by_their_bonds_alone": 3.0, "in_the_pure_crystal": 6.9}, "3 THz": {"by_the_defects": 150, "by_their_mass_alone": 120, "by_their_bonds_alone": 20, "in_the_pure_crystal": 25}, "4 THz": {"by_the_defects": 110, "by_their_mass_alone": 68, "by_their_bonds_alone": 53, "in_the_pure_crystal": 40}, "6 THz": {"by_the_defects": 110, "by_their_mass_alone": 67, "by_their_bonds_alone": 64, "in_the_pure_crystal": 56}}}, "lowest_resonance": {"frequency_THz": 2.3}, "the_guest's_neighbours": [{"to": "4 P", "distance_Å": 2.39, "stretching_constant_eV_per_Å2": 11.3}], "Al's_neighbours_in_the_pure_crystal": [{"to": "4 P", "distance_Å": 2.37, "stretching_constant_eV_per_Å2": 6.3}], "principal_stiffnesses_against_moving_that_atom_alone_eV_per_Å2": {"Ta": [19.4, 19.4, 19.4], "Al in the pure crystal": [11.3, 11.3, 11.3]}}, "HSE06": {"mean_conductivity_at_300_K_without_free_carriers_W_per_m_K": {"pure": 107, "1e17 per cm³": 106, "1e18 per cm³": 98.2, "1e19 per cm³": 73.9, "1e20 per cm³": 33.5, "1e21 per cm³": 10.0}, "defects_per_cm3_that_lower_it_by": {"a tenth": 1.3e+18, "half": 3.3e+19}, "with_1e20_defects_per_cm3": {"fall_at_300_K_percent": 69, "added_thermal_resistivity_at_300_K_m_K_per_kW": 21, "conductivity_at_300_K_with_part_of_the_scattering_W_per_m_K": {"the change of mass alone": 41.7, "the change of the bonds alone": 63.3}, "other_conductivities_W_per_m_K": {"at 200 K": {"pure": 194, "with_defects": 43.7}, "at 400 K": {"pure": 73.2, "with_defects": 27.8}, "at 600 K": {"pure": 44.3, "with_defects": 20.9}, "with boundaries that limit free paths to 20 nm, at 300 K": {"pure": 14.3, "with_defects": 9.39}, "with boundaries that limit free paths to 100 nm, at 300 K": {"pure": 36.7, "with_defects": 16.2}, "with boundaries that limit free paths to 1000 nm, at 300 K": {"pure": 75.0, "with_defects": 22.5}}, "below_which_half_of_the_heat_is_carried_by_relaxation_times_at_300_K": {"frequency_THz": {"pure": 3.2}, "free_path_nm": {"pure": 220}}, "mean_scattering_rates_of_phonons_at_300_K_per_ns": {"1 THz": {"by_the_defects": 1.8, "by_their_mass_alone": 1.6, "by_their_bonds_alone": 0.18, "in_the_pure_crystal": 2.7}, "1.5 THz": {"by_the_defects": 18, "by_their_mass_alone": 17, "by_their_bonds_alone": 0.97, "in_the_pure_crystal": 5.5}, "2 THz": {"by_the_defects": 250, "by_their_mass_alone": 260, "by_their_bonds_alone": 3.5, "in_the_pure_crystal": 6.8}, "3 THz": {"by_the_defects": 140, "by_their_mass_alone": 110, "by_their_bonds_alone": 25, "in_the_pure_crystal": 24}, "4 THz": {"by_the_defects": 120, "by_their_mass_alone": 65, "by_their_bonds_alone": 61, "in_the_pure_crystal": 42}, "6 THz": {"by_the_defects": 110, "by_their_mass_alone": 65, "by_their_bonds_alone": 66, "in_the_pure_crystal": 55}}}, "lowest_resonance": {"frequency_THz": 2.3}, "the_guest's_neighbours": [{"to": "4 P", "distance_Å": 2.39, "stretching_constant_eV_per_Å2": 11.3}], "Al's_neighbours_in_the_pure_crystal": [{"to": "4 P", "distance_Å": 2.37, "stretching_constant_eV_per_Å2": 6.5}], "principal_stiffnesses_against_moving_that_atom_alone_eV_per_Å2": {"Ta": [19.6, 19.6, 19.6], "Al in the pure crystal": [11.4, 11.4, 11.4]}}, "PBEsol": {"mean_conductivity_at_300_K_without_free_carriers_W_per_m_K": {"pure": 84.3, "1e17 per cm³": 83.3, "1e18 per cm³": 77.2, "1e19 per cm³": 58.3, "1e20 per cm³": 28.8, "1e21 per cm³": 9.2}, "defects_per_cm3_that_lower_it_by": {"a tenth": 1.3e+18, "half": 3.6e+19}, "with_1e20_defects_per_cm3": {"fall_at_300_K_percent": 66, "added_thermal_resistivity_at_300_K_m_K_per_kW": 23, "conductivity_at_300_K_with_part_of_the_scattering_W_per_m_K": {"the change of mass alone": 35.4, "the change of the bonds alone": 50.9}, "other_conductivities_W_per_m_K": {"at 200 K": {"pure": 153, "with_defects": 38.4}, "at 400 K": {"pure": 57.6, "with_defects": 23.4}, "at 600 K": {"pure": 34.6, "with_defects": 17.1}, "with boundaries that limit free paths to 20 nm, at 300 K": {"pure": 12.0, "with_defects": 8.09}, "with boundaries that limit free paths to 100 nm, at 300 K": {"pure": 28.6, "with_defects": 13.6}, "with boundaries that limit free paths to 1000 nm, at 300 K": {"pure": 57.2, "with_defects": 18.9}}, "below_which_half_of_the_heat_is_carried_by_relaxation_times_at_300_K": {"frequency_THz": {"pure": 2.6}, "free_path_nm": {"pure": 310}}, "mean_scattering_rates_of_phonons_at_300_K_per_ns": {"1 THz": {"by_the_defects": 2.4, "by_their_mass_alone": 2.2, "by_their_bonds_alone": 0.27, "in_the_pure_crystal": 3.0}, "1.5 THz": {"by_the_defects": 30, "by_their_mass_alone": 29, "by_their_bonds_alone": 1.6, "in_the_pure_crystal": 6.0}, "2 THz": {"by_the_defects": 440, "by_their_mass_alone": 430, "by_their_bonds_alone": 6.1, "in_the_pure_crystal": 7.8}, "3 THz": {"by_the_defects": 130, "by_their_mass_alone": 70, "by_their_bonds_alone": 59, "in_the_pure_crystal": 37}, "4 THz": {"by_the_defects": 120, "by_their_mass_alone": 48, "by_their_bonds_alone": 85, "in_the_pure_crystal": 71}, "6 THz": {"by_the_defects": 87, "by_their_mass_alone": 45, "by_their_bonds_alone": 64, "in_the_pure_crystal": 87}}}, "lowest_resonance": {"frequency_THz": 2.1}, "the_guest's_neighbours": [{"to": "4 P", "distance_Å": 2.39, "stretching_constant_eV_per_Å2": 11.3}], "Al's_neighbours_in_the_pure_crystal": [{"to": "4 P", "distance_Å": 2.37, "stretching_constant_eV_per_Å2": 6.3}], "principal_stiffnesses_against_moving_that_atom_alone_eV_per_Å2": {"Ta": [18.9, 18.9, 18.9], "Al in the pure crystal": [10.8, 10.8, 10.8]}}}, "agreement": "At 300 K, 1e20 of these defects per cm³ lower the mean conductivity by 68% in r²SCAN, 69% in HSE06 and 66% in PBEsol. So the methods agree closely on the added resistivity, whose largest value is 1.14 times the smallest. Beside that of the Al that it replaces, the guest's mean stiffness is 72% higher in r²SCAN, 73% higher in HSE06 and 76% higher in PBEsol. In every method the change of mass alone scatters more than that of the bonds. The lowest resonance is at 2.3 THz in r²SCAN, 2.3 THz in HSE06 and 2.1 THz in PBEsol.", "structure": {"host": {"cell_in_Å": {"r²SCAN": {"a": 5.473}, "HSE06": {"a": 5.47}, "PBEsol": {"a": 5.471}}, "sites_in_r²SCAN": [["Al", "4a", 0.0, 0.0, 0.0], ["P", "4c", 0.25, 0.25, 0.25]], "starting_structure": "a measured one from the Crystallography Open Database"}, "the_guest's_place_in_r²SCAN_as_fractions_of_the_cell": [0.001, 0.001, 0.999], "nearby_atoms_in_r²SCAN_in_Å_from_the_guest_with_x_along_a_and_y_in_the_plane_of_a_and_b": [["Ta", 0.0, 0.0, 0.0], ["P", 1.38, 1.38, 1.39], ["P", -1.38, -1.38, 1.38], ["P", -1.39, 1.38, -1.38], ["P", 1.38, -1.39, -1.38], ["Al", 2.78, 2.78, -0.04], ["Al", 0.04, 2.78, -2.78], ["Al", 2.78, 0.04, -2.78], ["Al", -2.79, -2.79, -0.04], ["Al", -2.79, -0.05, -2.78], ["Al", 2.78, -0.05, 2.79], ["Al", 0.04, -2.79, 2.79], ["Al", 2.78, -2.79, 0.05], ["Al", -0.05, -2.79, -2.78], ["Al", -2.79, 2.78, 0.05], ["Al", -2.79, 0.04, 2.79], ["Al", -0.05, 2.78, 2.79]]}, "notes": {"on all the methods": ["These values are for this defect alone, spread at random, with no clusters or precipitates. The higher concentrations may be far more than the crystal can dissolve.", "A charged defect comes with free carriers or with other defects that balance its charge, and their own scattering is left out, as is any heat that carriers conduct. For a shallow dopant, the free carriers can scatter more than the dopant does.", "The charge's pull on the ions is included only within the supercell. In 16 tests in r²SCAN, carrying it on to 11 Å by Coulomb's law typically raised the added resistivity by about 10% (from −4 to +21%), so it's probably a little low here, unless other charges screen that pull. The rates at the lowest frequencies typically rose by half, and at most nearly threefold, while some others fell. In 56 more tests it moved the lowest resonance by over 10% in about a tenth, and at most by a factor of two.", "Spin–orbit coupling is left out.", "In r²SCAN, the added resistivity at 1e20 per cm³ changes by 0.16% without the finest mesh of wavevectors, by relaxation times, and by 0.49% if the second neighbours' own force constants come from the strain alone.", "In the small supercell, one k-point leaves a force of up to 0.11 eV/Å in r²SCAN on the structure that was relaxed with several. So the defect feels its periodic images strongly there, and the other methods' differences from r²SCAN are less sure.", "The pure crystal's own force constants and scattering rates were calculated once beforehand, in 86 core-hours, which the runs below leave out.", "VASP prints its BRMIX warning once in a charged cell's first, rough run, since that starts from neutral atoms' density. That one is harmless."]}, "run_times": ["r²SCAN relaxation in VASP, 2 runs (64 to 216 atoms): 355 to 922 s each on 32 vCPUs (AMD EPYC).", "r²SCAN relaxation in VASP (64 atoms): 63 s on 16 vCPUs (Intel Xeon).", "r²SCAN force constants in VASP (64 atoms): 515 s on 16 vCPUs (AMD EPYC).", "the change in the force constants, and the supercell's stability, 4 runs: 1 to 2 s each on 4 vCPUs (AMD EPYC, Intel Xeon).", "r²SCAN force constants in VASP, 2 runs (216 atoms): 1,423 to 2,076 s each on 32 vCPUs (AMD EPYC).", "the T-matrix, and the Boltzmann equation in phono3py, 3 runs: 296 to 305 s each on 16 vCPUs (Intel Xeon).", "the scattering's phase shifts, for any resonances, 3 runs: 79 to 81 s each on 16 vCPUs (AMD EPYC, Intel Xeon).", "HSE06 relaxation in VASP (64 atoms): 372 s on 16 vCPUs (AMD EPYC).", "HSE06 force constants in VASP (64 atoms): 1,208 s on 16 vCPUs (Intel Xeon).", "PBEsol relaxation in VASP (64 atoms): 61 s on 16 vCPUs (AMD EPYC).", "PBEsol force constants in VASP (64 atoms): 203 s on 16 vCPUs (AMD EPYC)."]}